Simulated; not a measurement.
{"fragment": "AlH(hfac)", "formula": "AlC5H2O2F6", "abbreviations": {"hfac": "hexafluoroacetylacetonate, C5HO2F6"}, "face": "θ-CuAl₂(001)", "about": "Part of a network of reactions for the thermal atomic layer deposition of CuAl2 on itself. The slab was cut from the crystal at rev-vdW-DF2's lattice (a = 6.044, c = 4.870 Å), and is 7.1 Å thick, with its lowest 55% of atoms held and Al outermost. In rev-vdW-DF2 it had the lowest surface energy of 29 endings of 9 low-index faces that aren't polar, each in its smallest cell, at chemical potentials midway between those of the film's equilibria with its two neighbouring solids. In rev-vdW-DF2's tests of this slab with Cl, CO and an adatom, a finer k-mesh than the energies' moved an energy of adsorption by up to 0.07 eV (5.8%), a wider cell (where the site was the same) by 0.02 eV (1.8%), and more held layers by 0.10 eV (8.0%), where the percentages are of those energies' mean size. The film is taken to be this form of the crystal, though it may grow in another, or be amorphous.", "method": "Plane-wave PAW DFT. rev-vdW-DF2 made the structures and vibrations, from starts that learned potentials proposed, and r²SCAN+rVV10, optB88-vdW and RPBE are single points on those structures. optB88-vdW is close kin to rev-vdW-DF2, so their agreement shows little, and RPBE has no dispersion, so it binds large fragments too weakly. A star marks what is adsorbed. Each fragment is alone in its cell on a clean face, where a film that grows is crowded and rough. Energies are electronic, with no zero-point energy unless they say so. The slab is Al80Cu30, with its lowest 60 atoms held, in a cell of 1.83 nm² by 25 Å, with a dipole correction. Its k-mesh is 2×2 shifted for structures and 3×3 for energies, which are extrapolated from a Gaussian smearing of 0.2 eV. Each energy had a search for lower electronic states. rev-vdW-DF2's also tested for a magnet, and the other methods have spin only where it found one. Free molecules and solids were relaxed in rev-vdW-DF2 too, in cells and meshes of their own, and each method has one cutoff for them and the slab. Atoms count as bonded within 1.22 times the sum of their covalent radii plus 0.1 Å, and hollows of different stacking aren't told apart. Wavenumbers are with the slab held still, so by the reduced mass the stretch of a bond to one of its atoms is too low, by up to about half where that atom is much the lighter.", "search": "The learned potential PET-MAD relaxed 112 starts, which were made by docking it at random sites. It then tried 96 changes to the lowest. Another learned potential relaxed 144 more starts. DFT relaxed 4 of the proposed structures.", "known_errors": ["Against 9 binding energies of H, O and small molecules on Ru, Rh and Ir, derived from measurements, the mean absolute error was 0.33 eV (29% of the mean size) in rev-vdW-DF2, 0.49 (43%) in r²SCAN+rVV10, 0.33 (29%) in optB88-vdW and 0.29 (25%) in RPBE. In rev-vdW-DF2, all of them were too strong. RPBE's error is mostly that of NH₃ and two alkanes, which it binds too weakly or not at all. In rev-vdW-DF2, 7 differences between them of over 0.2 eV (0.61 on average) were 25% off, and 100% had the right sign. So rev-vdW-DF2 missed our pass mark (0.2 eV and 25%, with differences under 50% off and 85% right in sign). Trends between faces are barely tested. No measured case had a halogen, a precursor or a large ligand, or was on Mo or a compound.", "In all 26 whole reactions that were checked against tabulated enthalpies (of metal halides, carbonyls and RuO₄), all four methods put the way from the gaseous precursor to the film too far uphill, by a mean 1.6 to 1.9 eV a molecule (47% to 57% of the mean size). Their spread doesn't show this error, and how it's shared among the steps is unknown.", "A random 75 early fragments were searched again, about three times as hard and from another seed. In rev-vdW-DF2 that found a state over 0.1 eV lower (3% of a mean formation energy) in 6 of them, by at most 0.8 eV. The larger ones among them had had about 50 to 65 starts on PET-MAD, where later ones have 112."], "first_starts_that_became_something_else_on_PET-MAD": {"AlH(CF2C(O)CHC(CF3)O)* + F*": 17, "Al(hfac)* + H*": 3, "AlH(CF2C(O)CHC(CF2)O)F* + F*": 3, "Al(CF2C(O)CHC(CF3)O)* + F* + H*": 2, "others": 12}, "formation_energy_eV": {"reaction": "Al(solid) + 2 H2O(g) + 5 CH4(g) + 6 HF(g) → AlH(hfac)* + 14 H2(g)", "rev-vdW-DF2": 6.14, "r²SCAN+rVV10": 6.74, "optB88-vdW": 5.5, "RPBE": 9.32, "range": "3.82 eV, 55% of their mean size (1.24 eV without RPBE)", "signs": "agree"}, "in_rev-vdW-DF2": {"bonded": "Al to 3 Al; O to 1 Al (×2); C to 1 Al", "bonds_to_the_slab_Å": {"Al1–Al(s)": [2.66, 2.91, 3.06], "O3–Al(s)": [1.93], "C7–Al(s)": [2.23], "O8–Al(s)": [1.89]}, "own_bonds_Å": {"Al1–H2": 1.58, "Al1–O3": 1.88, "O3–C4": 1.39, "C4–C5": 1.35, "C5–C7": 1.47, "Al1–O8": 1.86, "C7–O8": 1.47, "C7–C9": 1.52, "C9–F10": 1.36, "C9–F11": 1.36, "C9–F12": 1.36, "C4–C13": 1.51, "C13–F14": 1.36, "C13–F15": 1.36, "C13–F16": 1.35}, "bader_charge_e": "not given, as its basins were doubtful", "work_function_eV": {"clean": 4.06, "with_it": 4.47}, "largest_move_of_a_slab_atom_Å": 0.6, "poses_and_their_eV_above_it_on_the_structures_mesh": [["Al to 3 Al; O to 1 Al (×2); C to 1 Al", 0.0], ["Al to 3 Al; O to 1 Al (×2); C to 1 Al", 0.07], ["Al to 3 Al and 1 Cu; O to 1 Al (×2); C to 1 Al", 0.2]], "structure_Å": "Al1 0.00 0.00 2.27; H2 0.46 -0.38 3.73; O3 -1.87 -0.01 2.09; C4 -2.54 1.02 2.75; C5 -2.08 2.29 2.83; H6 -2.68 2.98 3.42; C7 -0.85 2.85 2.25; O8 0.13 1.82 1.88; C9 -0.18 3.76 3.28; F10 -1.01 4.79 3.59; F11 0.99 4.29 2.83; F12 0.12 3.12 4.44; C13 -3.70 0.54 3.58; F14 -4.41 -0.44 2.96; F15 -3.26 -0.01 4.75; F16 -4.55 1.54 3.89; Al(s) 0.63 2.03 0.06; Al(s) -2.00 -0.27 0.18; Al(s) 0.76 -1.15 -0.01; Al(s) -1.48 3.95 0.42"}, "run_times": ["a search for a fragment's poses with the learned potential PET-MAD (126 atoms): 2,017 s on 16 vCPUs (AMD EPYC).", "relaxations with a learned potential, and not DFT (126 atoms): 31 s on one shared H100.", "rev-vdW-DF2 relaxation of a slab, 5 runs (110 to 126 atoms): 31 to 368 s each on 16 vCPUs (AMD EPYC).", "rev-vdW-DF2 single point on a slab, with a search for lower electronic states, 3 runs (110 to 126 atoms): 31 to 329 s each on 16 vCPUs (AMD EPYC).", "r²SCAN+rVV10 single point on a slab, with a search for lower electronic states, 2 runs (110 to 126 atoms): 165 to 343 s each on 16 vCPUs (AMD EPYC).", "optB88-vdW single point on a slab, with a search for lower electronic states, 2 runs (110 to 126 atoms): 66 to 108 s each on 16 vCPUs (AMD EPYC).", "RPBE single point on a slab, with a search for lower electronic states, 2 runs (110 to 126 atoms): 41 to 97 s each on 16 vCPUs (AMD EPYC).", "rev-vdW-DF2 force constants of an adsorbate by finite differences in the DFT code, 3 runs (126 atoms): 867 to 1,344 s each on 16 vCPUs (AMD EPYC)."]}